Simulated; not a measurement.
{"formula": "Rb2AsP2", "space_group": "Fmmm", "property": "relaxed structure and formation energy", "method": {"name": "r²SCAN+rVV10", "program": "dft"}, "notes": ["A learned potential took the relaxation's first steps, and DFT finished it. No distortion of lower symmetry was looked for, except any that an order of spins or orbitals brings, so the crystal may be unstable against one.", "The hull is built from a list of measured and predicted phases of these elements, in the same method. Most of those were relaxed by a learned potential and then loosely by DFT, which in a few left the potential's cell as it was.", "A label such as Rb1 counts that element's sites, in the structure's order.", "The formation energy is relative to bcc Rb, grey As and black P (measured enthalpies usually start from red P or else from white P, which lies higher).", "Our list of phases has no other structure of this formula, so none was compared."], "caution": "Some of these results are doubtful; see the notes after them.", "values": {"formation_energy_eV_per_atom": -0.543, "energy_above_hull_meV_per_atom": 14, "cohesive_energy_eV_per_atom": 2.91, "band_gap_eV": 0.83, "gap_is_direct": true, "least_direct_gap_eV": 0.83, "density_g_per_cm3": 3.17, "volume_Å3_per_atom": 32.26, "magnetic_order": "none", "dimensions_of_bonding": 3, "is_polar": false, "nearest_neighbours_Å": {"P–P": 2.15, "As–P": 2.28, "Rb–P": 3.5}, "neighbours": {"Rb1": "4 P at 3.55 Å and 4 As at 3.61 Å", "Rb2": "8 P (4 at 3.50 and 4 at 3.55 Å) and 2 As at 3.52 Å", "As": "2 P at 2.28 Å (118° apart) and 6 Rb (2 at 3.52 and 4 at 3.61 Å)", "P": "1 P at 2.15 Å, 1 As at 2.28 Å (P–P–As 121°) and 6 Rb (2 at 3.50 and 4 at 3.55 Å)"}, "lowest_mixture_of_other_formulas": [{"formula": "Rb2P3", "space_group": "Fmmm", "share_of_atoms": 0.667, "formation_energy_eV_per_atom": -0.567, "structure_is_from": "the Materials Project"}, {"formula": "Rb2As3", "space_group": "Fmmm", "share_of_atoms": 0.333, "formation_energy_eV_per_atom": -0.538, "structure_is_from": "the Materials Project"}], "energy_above_that_mixture_meV_per_atom": 14}, "structure": {"cell": {"a": 9.09, "b": 9.745, "c": 14.566}, "sites": [["Rb", "8f", 0.25, 0.25, 0.25], ["Rb", "8h", 0, 0.2227, 0], ["As", "8i", 0, 0, 0.3453], ["P", "16n", 0.2147, 0, 0.4263]], "relaxed_in": "r²SCAN+rVV10", "before_relaxation": {"source": "a calculated one from the Open Quantum Materials Database", "space_group": "Fmmm", "cell": {"a": 9.203, "b": 9.936, "c": 14.959}, "sites": [["Rb", "8f", 0.25, 0.25, 0.25], ["Rb", "8h", 0, 0.2274, 0], ["As", "8i", 0, 0, 0.3483], ["P", "16n", 0.2152, 0, 0.4278]]}}, "notes_on_the_results": {"notes": ["The relaxed crystal is itself among the listed phases, one from OQMD.", "No moments survive from a start with parallel spins.", "The band gap is direct, at the zone-boundary point k = (0, 1, 0). Here k is in the reciprocal axes of the conventional cell.", "At its size, the gap in r²SCAN+rVV10 is typically 20 to 40% too narrow, by our tests, and can be under half the real one."], "on_the_method": {"known_error": "On compounds with a large volume per atom in our tests, it missed measured formation enthalpies by 0.06 eV per atom and volumes by 1.7% on average. Its competing phases and elements may have used any of our builds. Put on one zero, their energies agreed within 0.13 meV per atom in nine of ten, but about one magnetic run in fifty ended in another state."}}, "run_times": {"relaxation_and_ground_state": ["The learned potential PET-MAD, first guess at the structure, which DFT may not use (10 atoms): 13 s on 4 vCPUs (Intel Xeon).", "r²SCAN+rVV10 single point, 2 runs (10 atoms): 12 s (32 k-points, spin-polarised) and 14 s (128 k-points) on 4 vCPUs (Intel Xeon).", "r²SCAN+rVV10 relaxation (10 atoms, 75 k-points, 6 steps): 11 s on 16 vCPUs (Intel Xeon).", "r²SCAN+rVV10 single point with band energies (10 atoms, 75 k-points, bands at 71 k-points): 9 s on 16 vCPUs (Intel Xeon).", "r²SCAN+rVV10 single point with band energies (10 atoms, 75 k-points, bands at 5 k-points): 5 s on 4 vCPUs (AMD EPYC).", "Together these used 8.3 vCPU-minutes."]}}